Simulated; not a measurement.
{"formula": "HfAgIn", "space_group": "Cmcm", "property": "plasma frequency and Fermi velocity", "method": {"name": "r²SCAN", "program": "The DFT code and BoltzTraP2 26.3.1", "known_error": "In our tests on 28 metals, its plasma frequencies missed the measured ones by 13% in the median and were mostly too high, most of all in the magnets Fe and FeSn, at 1.7 and 2.6 times the measured."}, "notes": ["BoltzTraP2 interpolated the bands from 2040 irreducible k-points. The sums over the Fermi surface are at 300 K, without spin–orbit coupling. The plasma frequency is Drude's, unscreened. All electrons are taken to have one mean free path λ, which isn't calculated. Correlations that make electrons heavier are left out."], "values": {"plasma_frequency_eV": 3.83, "rms_fermi_velocity_1e5_m_per_s": 5.51, "resistivity_times_mean_free_path_1e-16_ohm_m2": 19.5, "lowest_plasma_frequency_eV": 2.66, "highest_plasma_frequency_eV": 4.76, "resistivity_times_mean_free_path_along_best_axis_1e-16_ohm_m2": 13.3, "resistivity_times_mean_free_path_along_worst_axis_1e-16_ohm_m2": 38.4}, "structure": {"cell": {"a": 4.388, "b": 12.535, "c": 4.345}, "sites": [["Hf", "4c", 0, 0.0889, 0.25], ["Ag", "4c", 0, 0.7468, 0.25], ["In", "4c", 0, 0.4072, 0.25]], "relaxed_in": "r²SCAN", "starting_structure": "a calculated one from the Alexandria database"}, "ground_state": {"method": "r²SCAN", "program": "dft", "energy_above_hull_meV_per_atom": 49, "magnetic_order": "none"}, "notes_on_the_results": {"notes": ["The plasma frequency is 4.76 eV along c, 3.78 along a and 2.66 along b, with a root mean square of 3.83. On their own k-mesh, these sums have 0.37 states per eV and atom at the Fermi level.", "The resistivity times λ is 13.3 × 10⁻¹⁶ Ω m² along c, 19.2 along a and 38.4 along b, with a harmonic mean of 19.5."]}, "run_times": {"this_property": ["r²SCAN single point with band energies (6 atoms, 400 k-points, bands at 115 k-points): 15 s on 4 vCPUs (Intel Xeon).", "r²SCAN single point with band energies, 6 runs (6 atoms, 400 k-points): from 10 s (bands at 320 k-points) to 41 s (bands at 2,040 k-points) on 16 vCPUs, summing to 1.8 min.", "BoltzTraP2, band interpolation and Boltzmann transport, 4 runs (6 atoms, 4 bands): from 4 s (115 irreducible k-points) to 20 s (2,040 irreducible k-points) on 4 vCPUs (Intel Xeon), summing to 34 s.", "Together these used 32 vCPU-minutes."]}}